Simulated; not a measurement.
{"material": "amorphous SiO₂/largely crystalline HfO₂ with an oxide layer of 50% Ce and 50% Po", "family": "dipole layers between amorphous silica and largely crystalline hafnia", "design": {"dopant": "Ce", "codopant": "Po", "share": 50}, "added_cations_1e14_per_cm2": {"Ce": 3.63, "Po": 3.63}, "method": "Learned potentials made this structure. NEP89 quenched the two films, and PET-MAD relaxed them, and then, with every mass set to 25 u, melted the middle of the stack at 5000 K, held it at 3200 K for 4.5 ps, cooled it to 1400 K in 9 ps and then to 100 K, and relaxed it. r²SCAN at 500 eV (PAW, Γ point, dipole correction) then relaxed it for up to 12 steps, towards 0.12 eV/Å. Atoms tagged 0 stayed where the potentials put them, and those tagged 2 moved as one body. The undoped stacks' and crystalline oxides' values were calculated beforehand in the DFT code, with the same PAW files. A threshold shift is the vacuum step of a blank, which is the same stack with a layer of HfO₂, less this stack's.", "check_against_measurements": "This method missed its check: for six elements, differences between mean shifts were 0.32 V off, where 0.25 was allowed and predicting no change gives 0.44. That supports a large change's direction, and not its size. The other quantities are unchecked. No measured shift was compared for Ce. No measured shift was compared for Po.", "limits": "There is no silicon channel, gate metal or fixed charge, and the layer was put at the interface by hand. The potentials have no explicit long-range electrostatics. PET-MAD's energies favour large dipoles more than r²SCAN's do, so it probably exaggerates differences between layers. The slab's free faces can set its gap. The melt's height is fixed by an assumed volume for each oxide, which the added thickness mostly repeats.", "note": "This is one small glass. Its step scatters from glass to glass by 0.6 to 1.2 V, depending on the layer, so only the mean of many is a prediction. A state's shares are as the DFT code divides it among the atoms, and another division would give other shares.", "zero_of_the_shifts": "The blank only adds HfO₂ to HfO₂, which should shift nothing, yet its vacuum step lies 0.26 ± 0.05 V from that of the stack with no layer, for an unknown cause. So the zero of these shifts is unsure by about that much, and those from the blank were mostly more negative than the measured ones.", "threshold_shift_of_all_cells_V": {"mean": -0.741, "standard_error": 0.06, "cells": 122, "mean_from_the_stack_with_no_layer": -0.474}, "r2SCAN": {"vacuum_step_hafnia_less_silica_eV": -0.586, "slab_gap_eV": 1.173, "highest_filled_state_shares": {"O": 0.95, "Si": 0.0, "Hf": 0.04, "Po": 0.0, "Ce": 0.0}, "lowest_empty_state_shares": {"O": 0.03, "Si": 0.0, "Hf": 0.0, "Po": 0.0, "Ce": 0.96}, "threshold_shift_V": -1.413, "largest_force_left_eV_per_angstrom": 0.054, "dopants": {"Ce": {"effective_coordination_number": 4.72, "oxygen_bond_angstrom": 2.21, "share_of_its_oxygens_on_Si": 0.33, "share_of_its_oxygens_on_Hf": 0.57}, "Po": {"effective_coordination_number": 3.78, "oxygen_bond_angstrom": 2.089, "share_of_its_oxygens_on_Si": 0.4, "share_of_its_oxygens_on_Hf": 0.47}}, "Si_O_Si_bridges": 40, "oxygens_on_one_Si": 16, "O_O_bonds": 0}, "HSE06_on_that_structure": {"vacuum_step_hafnia_less_silica_eV": -0.609, "slab_gap_eV": 2.546}, "structure_from_the_learned_potentials": {"cell_angstrom": [10.5, 10.5, 29.0], "elements": "O O O O Si O O Si O O O Si O O Si O O Si O O O O O O O O O O Si O Si O Si O O Si O Si O O O O Si O Si O O Si O O Si Si Si O O Si O O O O O Si Si O Si Si O Si Si Si O O O O O O O O O O O Hf Hf O Hf Hf O O O O O O O O O O O O O Hf O Hf O Hf O O O Hf O O O O Hf O O O O O Hf O Hf O Hf Hf Hf Hf Hf Hf Hf Hf O O O Hf Hf O O Hf O O O Hf O Hf Po O O O O O O Po O O O O O O Ce Po O Ce Ce Po Ce O O O", "tags": "101111010100111100110011010010011000100010010101010101110000000101001001112111112221212111222121222222121211122211112212112111112122122222221112111111111111111111111111", "positions_angstrom": [[1.099, 1.834, 9.723], [8.316, 8.392, 5.2], [5.421, 9.019, 14.877], [1.04, 10.136, 12.099], [0.063, 9.793, 10.817], [10.101, 8.28, 11.07], [6.318, 6.711, 5.022], [3.172, 3.549, 15.163], [1.421, 1.264, 5.276], [6.466, 0.638, 10.054], [6.534, 1.057, 5.701], [5.37, 5.598, 5.714], [4.002, 10.02, 9.949], [4.338, 4.874, 9.138], [10.108, 5.316, 16.89], [0.511, 3.266, 11.938], [9.181, 1.003, 5.342], [1.27, 0.757, 8.573], [0.078, 6.548, 15.957], [9.207, 0.257, 10.876], [0.269, 9.429, 5.476], [5.67, 9.144, 5.508], [3.369, 7.277, 16.597], [3.498, 7.431, 9.033], [2.613, 5.385, 7.317], [2.083, 4.066, 9.948], [7.86, 4.992, 7.878], [8.038, 2.604, 7.059], [3.723, 3.632, 10.001], [3.978, 0.631, 5.477], [2.709, 4.539, 5.932], [9.178, 6.212, 9.772], [3.941, 8.428, 10.264], [3.137, 3.019, 6.23], [5.168, 0.045, 7.774], [8.206, 8.943, 8.101], [0.952, 9.894, 9.447], [0.126, 0.5, 5.859], [1.202, 4.577, 5.34], [2.591, 0.856, 7.646], [9.967, 8.894, 18.11], [9.595, 8.329, 7.522], [6.825, 8.054, 5.783], [5.406, 7.972, 10.807], [2.78, 1.459, 6.145], [4.309, 2.155, 9.482], [8.992, 4.563, 5.538], [9.459, 6.804, 11.263], [10.44, 6.802, 5.548], [7.188, 9.68, 12.177], [10.389, 5.257, 6.021], [2.264, 9.208, 12.693], [3.793, 6.082, 8.157], [0.019, 5.959, 12.149], [9.775, 3.712, 9.637], [7.644, 10.184, 10.705], [3.939, 5.173, 5.045], [8.042, 10.459, 7.535], [7.034, 8.044, 7.412], [0.086, 0.824, 7.472], [4.993, 6.322, 7.114], [9.786, 8.22, 5.907], [7.77, 4.099, 6.528], [7.915, 8.954, 9.666], [9.235, 4.966, 8.747], [4.996, 0.651, 9.297], [6.305, 4.276, 5.87], [5.329, 0.082, 6.151], [0.68, 3.262, 10.351], [7.97, 1.132, 6.423], [10.423, 5.112, 7.655], [2.801, 8.232, 11.448], [7.005, 8.672, 17.708], [9.977, 3.749, 20.309], [5.772, 7.019, 23.924], [9.875, 6.896, 20.344], [4.717, 3.366, 20.267], [7.359, 1.669, 18.285], [4.528, 0.164, 20.342], [2.314, 4.5, 14.15], [8.535, 1.767, 22.162], [1.815, 8.764, 23.55], [4.401, 0.016, 22.451], [7.245, 6.653, 19.944], [9.648, 3.517, 22.451], [5.652, 5.208, 19.718], [5.813, 5.262, 21.968], [1.809, 0.011, 20.018], [4.614, 8.907, 18.419], [0.534, 10.446, 15.741], [8.214, 7.013, 23.976], [2.962, 0.015, 23.975], [3.286, 5.266, 22.163], [8.16, 0.213, 15.707], [0.521, 7.017, 23.922], [2.125, 1.595, 18.023], [5.772, 3.515, 23.926], [0.564, 8.763, 21.965], [2.963, 3.515, 23.978], [1.814, 5.265, 23.55], [8.214, 0.014, 23.974], [7.067, 8.764, 23.552], [8.252, 4.427, 14.208], [1.815, 1.763, 23.55], [3.275, 10.074, 16.331], [0.563, 5.266, 21.964], [9.828, 0.047, 20.27], [0.547, 8.749, 19.799], [4.647, 7.084, 20.407], [3.285, 1.766, 22.162], [8.537, 8.764, 22.161], [8.534, 5.266, 22.16], [8.743, 5.297, 19.523], [3.211, 5.215, 19.05], [2.003, 3.234, 19.935], [0.318, 5.363, 18.361], [8.213, 3.516, 23.978], [5.813, 1.757, 21.968], [5.516, 7.856, 16.598], [0.562, 1.756, 21.966], [3.489, 3.23, 18.46], [10.168, 1.699, 17.953], [7.065, 1.763, 23.552], [6.222, 8.41, 19.695], [6.044, 1.588, 19.8], [1.321, 5.165, 20.068], [3.343, 10.491, 18.674], [3.397, 7.199, 18.7], [4.4, 3.516, 22.454], [0.64, 1.673, 19.765], [2.963, 7.015, 23.976], [5.813, 8.763, 21.968], [7.056, 10.235, 19.91], [9.651, 0.016, 22.449], [7.066, 5.265, 23.552], [3.285, 8.765, 22.161], [0.522, 3.517, 23.92], [4.4, 7.017, 22.451], [5.773, 0.016, 23.924], [0.522, 0.015, 23.922], [7.995, 6.821, 12.009], [0.892, 2.08, 16.389], [10.491, 3.928, 16.128], [9.651, 7.016, 22.449], [9.542, 0.16, 14.33], [2.678, 1.974, 14.971], [3.469, 10.21, 13.137], [5.402, 6.594, 18.185], [10.169, 2.048, 14.559], [2.581, 3.736, 16.676], [1.801, 8.258, 13.895], [6.277, 7.764, 12.668], [7.251, 4.016, 19.807], [2.036, 8.769, 18.252], [8.541, 5.272, 17.434], [4.78, 3.681, 15.022], [4.006, 3.894, 11.561], [5.331, 4.127, 17.798], [10.093, 4.269, 13.706], [4.37, 0.342, 14.866], [6.206, 6.26, 15.574], [8.483, 10.468, 18.073], [1.487, 8.294, 16.112], [6.511, 4.344, 16.086], [2.837, 5.556, 12.317], [4.659, 1.542, 18.263], [4.494, 6.424, 12.889], [1.91, 7.13, 20.115]]}, "structure_after_r2SCAN": {"cell_angstrom": [10.5, 10.5, 29.0], "elements": "O O O O Si O O Si O O O Si O O Si O O Si O O O O O O O O O O Si O Si O Si O O Si O Si O O O O Si O Si O O Si O O Si Si Si O O Si O O O O O Si Si O Si Si O Si Si Si O O O O O O O O O O O Hf Hf O Hf Hf O O O O O O O O O O O O O Hf O Hf O Hf O O O Hf O O O O Hf O O O O O Hf O Hf O Hf Hf Hf Hf Hf Hf Hf Hf O O O Hf Hf O O Hf O O O Hf O Hf Po O O O O O O Po O O O O O O Ce Po O Ce Ce Po Ce O O O", "tags": "101111010100111100110011010010011000100010010101010101110000000101001001112111112221212111222121222222121211122211112212112111112122122222221112111111111111111111111111", "positions_angstrom": [[1.125, 1.827, 9.712], [8.316, 8.392, 5.2], [5.511, 8.813, 14.538], [1.058, 10.112, 12.043], [0.078, 9.751, 10.771], [10.184, 8.225, 11.019], [6.318, 6.711, 5.022], [3.158, 3.309, 14.856], [1.421, 1.264, 5.276], [6.472, 0.614, 10.059], [6.534, 1.057, 5.701], [5.37, 5.598, 5.714], [4.006, 10.019, 9.936], [4.309, 4.882, 9.154], [10.059, 5.063, 16.595], [0.375, 3.097, 11.89], [9.181, 1.003, 5.342], [1.27, 0.757, 8.573], [-0.046, 6.21, 15.53], [9.208, 0.196, 10.878], [0.269, 9.429, 5.476], [5.67, 9.144, 5.508], [3.274, 7.012, 16.278], [3.513, 7.456, 8.968], [2.613, 5.385, 7.317], [2.074, 4.052, 10.02], [7.86, 4.992, 7.878], [8.038, 2.604, 7.059], [3.73, 3.633, 10.034], [3.978, 0.631, 5.477], [2.709, 4.539, 5.932], [9.165, 6.183, 9.794], [3.963, 8.42, 10.218], [3.137, 3.019, 6.23], [5.168, 0.045, 7.774], [8.206, 8.943, 8.101], [0.955, 9.88, 9.406], [0.126, 0.5, 5.859], [1.202, 4.577, 5.34], [2.591, 0.856, 7.646], [10.092, 8.532, 17.663], [9.595, 8.329, 7.522], [6.825, 8.054, 5.783], [5.391, 7.952, 10.81], [2.78, 1.459, 6.145], [4.32, 2.16, 9.498], [8.992, 4.563, 5.538], [9.565, 6.747, 11.274], [10.44, 6.802, 5.548], [7.176, 9.626, 12.176], [10.389, 5.257, 6.021], [2.247, 9.104, 12.576], [3.793, 6.082, 8.157], [0.219, 5.853, 12.004], [9.774, 3.683, 9.593], [7.631, 10.136, 10.71], [3.939, 5.173, 5.045], [8.042, 10.459, 7.535], [7.034, 8.044, 7.412], [0.086, 0.824, 7.472], [4.993, 6.322, 7.114], [9.786, 8.22, 5.907], [7.77, 4.099, 6.528], [7.912, 8.921, 9.663], [9.235, 4.966, 8.747], [5.001, 0.652, 9.3], [6.305, 4.276, 5.87], [5.329, 0.082, 6.151], [0.66, 3.232, 10.335], [7.97, 1.132, 6.423], [10.423, 5.112, 7.655], [2.75, 8.174, 11.303], [6.995, 8.395, 17.376], [9.982, 3.483, 19.942], [5.774, 6.727, 23.573], [9.858, 6.634, 19.998], [4.707, 3.069, 19.924], [7.364, 1.406, 17.936], [4.558, -0.128, 19.991], [2.252, 4.292, 13.922], [8.537, 1.476, 21.81], [1.817, 8.473, 23.199], [4.403, -0.276, 22.1], [7.216, 6.379, 19.581], [9.65, 3.226, 22.1], [5.632, 4.918, 19.372], [5.815, 4.971, 21.617], [1.824, -0.276, 19.702], [4.618, 8.598, 18.111], [0.556, 10.213, 15.412], [8.216, 6.722, 23.625], [2.964, -0.276, 23.624], [3.288, 4.974, 21.812], [8.153, -0.062, 15.399], [0.523, 6.726, 23.571], [2.131, 1.295, 17.692], [5.774, 3.223, 23.575], [0.566, 8.472, 21.614], [2.965, 3.223, 23.627], [1.816, 4.973, 23.199], [8.216, -0.277, 23.623], [7.069, 8.473, 23.2], [8.1, 4.116, 14.014], [1.817, 1.472, 23.199], [3.379, 9.79, 16.062], [0.565, 4.974, 21.613], [9.829, -0.277, 19.886], [0.553, 8.438, 19.456], [4.649, 6.793, 20.048], [3.287, 1.475, 21.811], [8.539, 8.473, 21.81], [8.536, 4.975, 21.809], [8.717, 5.026, 19.221], [3.199, 4.913, 18.714], [1.996, 2.932, 19.601], [0.323, 5.188, 18.016], [8.215, 3.225, 23.627], [5.815, 1.466, 21.617], [5.481, 7.627, 16.304], [0.564, 1.465, 21.615], [3.492, 2.935, 18.133], [10.163, 1.397, 17.625], [7.067, 1.472, 23.201], [6.211, 8.155, 19.402], [6.068, 1.341, 19.442], [1.317, 4.861, 19.73], [3.362, 10.204, 18.363], [3.382, 6.889, 18.37], [4.402, 3.225, 22.103], [0.653, 1.363, 19.435], [2.965, 6.723, 23.625], [5.815, 8.472, 21.617], [7.07, 9.971, 19.561], [9.653, -0.275, 22.098], [7.068, 4.974, 23.201], [3.287, 8.474, 21.81], [0.524, 3.226, 23.569], [4.402, 6.726, 22.1], [5.775, -0.275, 23.573], [0.524, -0.276, 23.571], [8.232, 6.804, 12.196], [0.868, 1.814, 16.1], [10.456, 3.657, 15.882], [9.653, 6.724, 22.098], [9.534, -0.043, 14.041], [2.727, 1.716, 14.637], [3.525, 10.016, 12.985], [5.373, 6.274, 17.786], [10.113, 1.835, 14.308], [2.556, 3.452, 16.365], [1.733, 8.091, 13.7], [6.289, 7.68, 12.682], [7.237, 3.731, 19.478], [2.072, 8.496, 17.977], [8.498, 5.001, 17.129], [4.768, 3.445, 14.718], [4.036, 3.932, 11.575], [5.324, 3.823, 17.485], [9.994, 4.156, 13.567], [4.401, 0.196, 14.661], [6.217, 6.08, 15.209], [8.471, 10.178, 17.738], [1.337, 8.038, 15.928], [6.488, 4.163, 15.764], [2.778, 5.598, 12.28], [4.67, 1.251, 17.902], [4.399, 6.521, 12.894], [1.905, 6.827, 19.792]]}, "run_times": ["melt and quench of 2 cells with the learned potential PET-MAD, 64 runs (168 atoms): 2,161 to 6,933 s each on 4 vCPUs (AMD EPYC, Intel Xeon).", "r²SCAN relaxation, 127 runs (168 atoms): 713 to 6,654 s each on 16 vCPUs (AMD EPYC, Intel Xeon).", "HSE06 single point, 4 runs (168 atoms): 959 to 1,657 s each on 16 vCPUs (AMD EPYC, Intel Xeon).", "r²SCAN relaxation, with no result as it passed its time limit: 21,604 s on 16 vCPUs (Intel Xeon)."]}